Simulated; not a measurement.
{"formula": "K3LiPu2O6", "space_group": "C2/m", "property": "band gap", "method": {"name": "HSE06, without phonons or spin–orbit coupling", "program": "dft", "known_error": "We have no test on such magnets, and in our tests on four magnetic dioxides of actinides HSE06 missed the measured gap by 0.3 eV on average."}, "notes": ["Whether the gap is direct is judged in the zone of the magnetic cell, which is twice as large as the crystal's primitive cell and folds its bands.", "Spin–orbit coupling, which is left out, splits a partly filled f shell, and may change this gap markedly.", "The remaining notes are on the crystal's structure and ground state.", "A partly filled 5f shell has several states in r²SCAN, and a calculation can end in one that is up to 0.1 eV per atom above the lowest, with another gap and another ranking of the magnetic orders.", "r²SCAN puts the filled 5f levels of plutonium too high and the empty ones too low, so the real gap may be much wider than r²SCAN's, as it was by 1.5 to 2 eV in our tests of three dioxides.", "r²SCAN can choose the wrong magnetic order, or give one to a crystal that really has none."], "caution": "The crystal's structure or ground state is in some doubt; see the notes after the results.", "values": {"band_gap_eV": 2.96, "gap_type": "direct", "least_direct_gap_eV": 2.96, "band_gap_with_spin_orbit_eV": null}, "structure": {"cell": {"a": 5.92, "b": 10.498, "c": 6.433, "beta": 107.33}, "sites": [["K", "2a", 0, 0, 0], ["K", "4g", 0, 0.3459, 0], ["Li", "2d", 0, 0.5, 0.5], ["Pu", "4h", 0, 0.1656, 0.5], ["O", "4i", 0.2098, 0, 0.6849], ["O", "8j", 0.2449, 0.3192, 0.6927]], "relaxed_in": "r²SCAN", "starting_structure": "a calculated one from the Alexandria database"}, "ground_state": {"method": "r²SCAN", "program": "dft", "energy_above_hull_meV_per_atom": 38, "band_gap_eV": 1.18, "band_gap_with_spin_orbit_eV": 0.93, "magnetic_order": "antiferromagnetic"}, "notes_on_the_results": {"notes": ["HSE06 with spin–orbit coupling isn't set up here for magnets. The change that the coupling makes in r²SCAN would leave a gap of 2.72 eV, but what it does to this partly filled shell there needn't hold in HSE06.", "The remaining notes are on the crystal's structure and ground state.", "The ground state's moments on plutonium are the spins alone, without the orbital moments that spin–orbit coupling brings. The real moments on plutonium, and their order, may be quite different, or they may vanish.", "A run with spin–orbit coupling can settle in several states, so it was started both afresh and from the saved density of a run without the coupling. The start from the density gives the values with the coupling, since it ended 33 meV per Pu atom below the fresh start, which had a gap of 0.77 eV. These starts can't rule out a still lower state. Each run that read the density was on the DFT code, and its time includes a repeat of the run that saved it."]}, "run_times": {"this_property": ["HSE06 single point with band energies, 2 runs (24 atoms, 18 k-points, bands at 8 k-points, spin-polarised): 9.5 to 18 min each on 16 vCPUs.", "PBEsol+U single point, 2 runs (24 atoms, 8 k-points, spin-polarised): 30 to 46 s each on 4 vCPUs (Intel Xeon).", "PBEsol+U search for the lowest filling of the orbitals (24 atoms, 8 k-points, spin-polarised, light settings): 88 s on 4 vCPUs (Intel Xeon).", "Together these used 7.6 vCPU-hours."]}}